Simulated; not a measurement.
{"material": "A free film of rutile (P4₂/mnm) TiO2 with (001) faces, 10 layers of cations thick, in a 2×2 cell, at its crystal's own lattice, with 8 × (HF taken up) on each face of the cell", "series": ["A free film of rutile (P4₂/mnm) TiO2 with (001) faces, 10 layers of cations thick, in a 2×2 cell, at its crystal's own lattice, with both faces ended alike. What changes is the ending.", "A free film of rutile (P4₂/mnm) TiO2 with (001) faces, 10 layers of cations thick, in a 2×2 cell, at its crystal's own lattice, with n × (HF taken up) on each face of the cell. What changes is the number n."], "method": "Plane-wave PAW DFT in VASP 6.6.1, with static nuclei and a 600 eV cutoff, on a neutral periodic film of Ti40O80H16F16 with 14 Å of vacuum and a dipole correction. It was cut from the crystal's r²SCAN+rVV10 structure (indexed on a cell of 4.584, 4.584 and 2.951 Å at 90.0°, 90.0° and 90.0°), with a face of 9.168 × 9.168 Å at 90.0°. Energies are on a 1×1 k-mesh that is shifted off Γ. Levels are on a 2×2 one with Γ, which can miss a band's edge, and so are HSE06's energies, as differences from r²SCAN+rVV10's. One-shot HSE06 is HSE06's energy and levels on r²SCAN+rVV10's orbitals, without self-consistency. There is no vibrational energy, substrate or electrode. The learned potential PET-MAD, with an electrostatic term of ours, relaxed 1262 arrangements of a face on 1 cut of the crystal, with the inside held, and then 48 whole films. With its steps, r²SCAN+rVV10 relaxed 8 structures, and this is the lowest that keeps the phase. The others ended +0.01, +0.05, +0.07, +0.11, +0.24, +0.24 and +0.33 eV from it. No larger cell was searched, and no other phase unless the film fell into it. Its cations were cut only as they can be in the face's smallest cell. Every atom was free, with no symmetry. The other functionals' values are single points on that structure and on its crystal's. By our own marks, a film keeps its phase if at most a twentieth of its middle layers' bonds break, as few are new, and as vectors they lie within 0.35 Å of the crystal's on average. A bond that moves by over 1.2 Å counts as broken.", "known_errors": ["We have no measured energy for this sort of ending.", "The crystals' ionisation energies in HSE06, one-shot or self-consistent, against 9 from photoemission on oxides and GaN: 7% off on average (our mark is 10%), and 3 are too large in size; the changes between them are 71% off (mark 50%), and 24 of 27 go the right way. This missed our marks.", "A search with twice the effort, from another seed, found a lower form, by over 0.02 J/m², in 3 of 34 films with an ending or moved ions that keep their phase. The largest gain was 0.09 J/m², or 8% of their mean surface energy.", "The records give the forms so found, but a film with no such start may have missed as much.", "With hydrogen on the faces, the levels depend on which of several nearly tied arrangements is lowest. In 33 of our first 94 watered films with several forms, those within 0.1 eV of each other differed by over 0.5 eV in the vacuum's step, and by up to 1.9 eV, or 30% of an ionisation energy.", "In PBEsol, Quantum ESPRESSO's energies for each area differ from VASP's by 1.1% on average, in 82 of our bare films.", "On average over the 83 of our bare TiO2 films that had both, one-shot HSE06 differs from self-consistent HSE06 by 1.2% in the energy for each area, -0.04 eV (-0.4%) in the ionisation energy and +0.40 eV (+10.1%) in the gap.", "All these functionals put the anatase, brookite and α-PbO₂-type crystals under rutile, but calorimetry has the first two 27 and 7 meV per cation over it (Ranade et al., 2002), so comparisons of TiO2's phases are biased against rutile."], "thickness_at_the_crystal's_density_nm": 1.48, "r²SCAN+rVV10_phase": "Of the 144 bonds that its middle has as cut, it has broken 0, and it has made 0 new. As vectors they lie 0.07 Å from the crystal's. The coordination there is 5.9. So it keeps its phase.", "energies": {"about": "The film's energy over that of its crystal and the gases, for the area of its two faces, so it's their mean. The cell takes up 16 HF, as free molecules at 0 K.", "surface_energy_J_per_m2": {"r²SCAN+rVV10": -1.048, "r²SCAN": -1.099, "PBEsol": -1.017, "LDA": -1.304, "one-shot HSE06": -0.949}, "the_compound's_usual_phase": "rutile (P4₂/mnm)", "the_film's_energy_over_that_phase's_crystal_and_the_gases_meV_per_cation": {"r²SCAN+rVV10": -274.9, "r²SCAN": -288.3, "PBEsol": -266.9, "LDA": -342.0, "one-shot HSE06": -248.9}, "coverage": "9.52 × (HF taken up) per nm²", "energy_of_the_change_from_the_bare_film_eV": {"for": "each (HF taken up)", "r²SCAN+rVV10": -1.782, "r²SCAN": -1.662, "PBEsol": -1.528, "LDA": -1.896, "one-shot HSE06": -1.485, "methods_agree_on_the_sign": "yes"}}, "r²SCAN+rVV10_stress": {"about": "The film's stress beyond its crystal's, as the mean of its two faces. It's positive where a face would shrink, and x is along the cell's first axis.", "surface_stress_N_per_m": {"xx": -0.7, "yy": -1.08, "xy": 0.04}}, "levels_eV": {"the_top's_vacuum_over_the_bottom's": {"r²SCAN+rVV10": -0.01, "r²SCAN": -0.01, "PBEsol": -0.01, "LDA": -0.01}, "about_the_edges": "Against the vacuum beside each face. The film's own edges are its last filled and first empty levels, wherever in the film they lie. The crystal's edges are those of the bulk, placed by the mean potential at the middle layers' cations, so they leave out surface states and confinement.", "the_film's_own_edges": {"r²SCAN+rVV10": {"top": {"ionisation_energy": 7.66, "electron_affinity": 5.22}, "bottom": {"ionisation_energy": 7.67, "electron_affinity": 5.23}, "gap": 2.44}, "one-shot HSE06": {"top": {"ionisation_energy": 8.35, "electron_affinity": 4.33}, "bottom": {"ionisation_energy": 8.36, "electron_affinity": 4.34}, "gap": 4.03}}, "the_crystal's_edges": {"r²SCAN+rVV10": {"top": {"ionisation_energy": 7.58, "electron_affinity": 5.36}, "bottom": {"ionisation_energy": 7.59, "electron_affinity": 5.37}, "gap": 2.22}, "one-shot HSE06": {"top": {"ionisation_energy": 8.26, "electron_affinity": 4.44}, "bottom": {"ionisation_energy": 8.27, "electron_affinity": 4.45}, "gap": 3.82}}, "change_in_the_crystal's_ionisation_energy_from_the_bare_film_as_the_faces'_mean": {"r²SCAN+rVV10": 1.62, "one-shot HSE06": 1.63, "methods_agree_on_the_sign": "yes"}}, "r²SCAN+rVV10_structure": {"about": "Coordinations are Hoppe's effective ones, with their weighted bond lengths. An anion's charge is Bader's, with its hydrogens'. A face's anions are those down to 1.2 Å under its outer layer of cations.", "space_group_within_0.05_A": "P1", "its_cut_leaves_two_like_faces": true, "the_crystal": {"coordination": 6.0, "bond_A": 1.954, "bader_charge_e": 2.37, "anions": ["16 O on 3 cations at 1.95 Å, -1.18 e"]}, "layers_of_cations_from_the_top": {"coordination": [5.2, 5.8, 5.8, 6.0, 6.0, 5.9, 5.9, 5.8, 5.8, 5.2], "bond_A": [1.894, 1.937, 1.947, 1.952, 1.953, 1.953, 1.95, 1.948, 1.937, 1.894], "bader_charge_e": [2.39, 2.38, 2.36, 2.37, 2.37, 2.37, 2.37, 2.36, 2.38, 2.39]}, "spacings_between_them_A": [1.513, 1.445, 1.513, 1.441, 1.508, 1.443, 1.513, 1.446, 1.512], "their_changes_from_the_crystal's_percent": [2.6, -2.0, 2.6, -2.3, 2.2, -2.2, 2.6, -2.0, 2.5], "each_face's_anions_and_any_foreign_ones_inside": {"top": ["5 F on 1 cation at 1.81 Å, -0.65 e", "3 F on 2 cations at 2.00 Å, -0.74 e", "3 O on 2 cations at 1.84 Å, -1.10 e", "2 OH on 2 cations at 1.99 Å, -0.59 e", "3 OH2 on 1 cation at 2.12 Å, +0.07 e"], "bottom": ["5 F on 1 cation at 1.81 Å, -0.65 e", "3 F on 2 cations at 2.00 Å, -0.74 e", "3 O on 2 cations at 1.84 Å, -1.10 e", "2 OH on 2 cations at 1.99 Å, -0.59 e", "3 OH2 on 1 cation at 2.12 Å, +0.07 e"]}, "cell_A": [[9.168, 0.0, 0.0], [0.0, 9.168, 0.0], [0.0, 0.0, 30.7]], "fractional_positions": {"H": "0.9604 0.3241 0.7718; 0.8051 0.9534 0.7668; 0.4642 0.7874 0.7652; 0.3966 0.9417 0.7543; 0.9536 0.8802 0.7542; 0.8807 0.4598 0.7530; 0.5404 0.4075 0.7429; 0.9876 0.1333 0.7348; 0.7382 0.1151 0.2651; 0.2892 0.8430 0.2573; 0.6307 0.7892 0.2473; 0.1466 0.3072 0.2462; 0.7035 0.3689 0.2454; 0.2139 0.4610 0.2348; 0.5549 0.2953 0.2331; 0.7102 0.9245 0.2282", "O": "0.8647 0.3594 0.7634; 0.8528 0.8595 0.7632; 0.3723 0.8409 0.7621; 0.6049 0.4038 0.7175; 0.3950 0.0949 0.7156; 0.1030 0.8951 0.7156; 0.8941 0.5986 0.7154; 0.9069 0.1075 0.7148; 0.6534 0.1508 0.6689; 0.3508 0.3464 0.6686; 0.8490 0.8468 0.6685; 0.8445 0.3501 0.6683; 0.3495 0.8459 0.6681; 0.1500 0.6501 0.6679; 0.1534 0.1492 0.6678; 0.6493 0.6521 0.6673; 0.5977 0.4014 0.6205; 0.4036 0.0981 0.6205; 0.9035 0.0965 0.6203; 0.4026 0.5953 0.6202; 0.9023 0.5976 0.6202; 0.0964 0.4024 0.6200; 0.0995 0.9003 0.6200; 0.5979 0.9036 0.6198; 0.3489 0.8470 0.5724; 0.1535 0.1517 0.5724; 0.8486 0.3478 0.5722; 0.6532 0.1529 0.5722; 0.1534 0.6517 0.5722; 0.3494 0.3474 0.5721; 0.6533 0.6520 0.5721; 0.8489 0.8480 0.5721; 0.5991 0.9025 0.5242; 0.0986 0.4015 0.5242; 0.9034 0.0976 0.5242; 0.4033 0.5973 0.5242; 0.0991 0.9017 0.5240; 0.9035 0.5976 0.5239; 0.4033 0.0972 0.5238; 0.5994 0.4014 0.5238; 0.3496 0.8471 0.4763; 0.1540 0.6514 0.4762; 0.6525 0.6520 0.4761; 0.1529 0.1513 0.4761; 0.3486 0.3472 0.4760; 0.8492 0.3470 0.4759; 0.6538 0.1516 0.4759; 0.8485 0.8474 0.4759; 0.0987 0.9015 0.4281; 0.9040 0.5972 0.4281; 0.5986 0.4015 0.4280; 0.4036 0.0960 0.4279; 0.5988 0.9014 0.4278; 0.0993 0.4020 0.4277; 0.9029 0.0978 0.4277; 0.4028 0.5970 0.4277; 0.3484 0.3450 0.3802; 0.8493 0.3488 0.3801; 0.1528 0.6541 0.3800; 0.8462 0.8472 0.3800; 0.6530 0.6510 0.3798; 0.6536 0.1526 0.3798; 0.3478 0.8478 0.3797; 0.1532 0.1510 0.3797; 0.3995 0.5973 0.3326; 0.9004 0.5992 0.3323; 0.9031 0.0999 0.3322; 0.0999 0.4037 0.3322; 0.5945 0.8991 0.3316; 0.1010 0.9025 0.3315; 0.5990 0.4016 0.3314; 0.4039 0.0988 0.3312; 0.6574 0.1418 0.2850; 0.1453 0.1539 0.2848; 0.6441 0.6503 0.2847; 0.8533 0.3541 0.2845; 0.3542 0.8460 0.2826; 0.1221 0.4078 0.2382; 0.6146 0.8895 0.2367; 0.6026 0.3893 0.2366", "F": "0.6644 0.1424 0.7620; 0.1542 0.6411 0.7615; 0.6291 0.6778 0.7604; 0.1307 0.1741 0.7597; 0.3579 0.3544 0.7593; 0.3950 0.6023 0.7112; 0.6097 0.9018 0.7110; 0.1062 0.3964 0.7100; 0.8564 0.8525 0.2900; 0.3592 0.3479 0.2890; 0.1457 0.6473 0.2888; 0.1084 0.8948 0.2407; 0.8811 0.0750 0.2404; 0.3795 0.5720 0.2395; 0.9051 0.6080 0.2388; 0.4152 0.1072 0.2381", "Ti": "0.2671 0.2435 0.7192; 0.2283 0.7435 0.7180; 0.7393 0.2382 0.7160; 0.7488 0.7291 0.7157; 0.0084 0.9872 0.6691; 0.4846 0.0024 0.6688; 0.9884 0.5052 0.6685; 0.5006 0.4944 0.6654; 0.2387 0.2526 0.6223; 0.2563 0.7491 0.6210; 0.7629 0.2456 0.6201; 0.7460 0.7616 0.6200; 0.5030 0.0061 0.5723; 0.0006 0.5038 0.5722; 0.0035 0.0017 0.5713; 0.5057 0.4973 0.5705; 0.2508 0.7509 0.5254; 0.2564 0.2534 0.5254; 0.7533 0.7484 0.5241; 0.7515 0.2505 0.5236; 0.5041 0.9958 0.4764; 0.0056 0.4957 0.4759; 0.0020 0.0013 0.4750; 0.4969 0.5051 0.4747; 0.2475 0.7546 0.4295; 0.2544 0.2407 0.4287; 0.7560 0.7436 0.4280; 0.7503 0.2494 0.4277; 0.5126 0.0011 0.3801; 0.0066 0.4983 0.3797; 0.4955 0.4873 0.3796; 0.9891 0.9978 0.3775; 0.2515 0.7549 0.3347; 0.7389 0.7433 0.3318; 0.2351 0.2469 0.3317; 0.7581 0.2618 0.3303; 0.4892 0.0111 0.2841; 0.4990 0.5200 0.2840; 0.9790 0.5065 0.2824; 0.0176 0.0055 0.2809"}}, "run_times": ["a search of the faces with the learned potential PET-MAD, 5 runs (30 to 152 atoms): 91 to 1,458 s each on 16 vCPUs (AMD EPYC, Intel Xeon).", "relaxations with the learned potential PET-MAD (152 atoms): 74 s on 8 vCPUs (AMD EPYC).", "a film's PBEsol single point in Quantum ESPRESSO (30 atoms): 217 s on 16 vCPUs (AMD EPYC).", "a crystal's PBEsol single point in Quantum ESPRESSO (6 atoms): 32 s on 8 vCPUs (AMD EPYC)."]}